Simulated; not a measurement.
{"formula": "Hf5CuSn3", "space_group": "P6_3/mcm", "property": "electric field gradients and quadrupole couplings", "method": {"name": "r²SCAN", "program": "dft", "known_error": "In our tests on 74 crystals, 83 quadrupole couplings of various elements lay typically 10% from the measured ones, and within 25% four times in five, though small ones can be far off."}, "notes": ["Spin–orbit coupling is left out, which can move the gradients at and beside Hf and Sn. In our tests it moved some heavy elements' by next to nothing, and Bi's in Bi₂Se₃ by over half."], "caution": "Some of these results are doubtful; see the notes after them.", "structure": {"cell": {"a": 8.547, "c": 5.793}, "sites": [["Hf", "4d", "1/3", "2/3", 0], ["Hf", "6g", 0.2615, 0, 0.25], ["Cu", "2b", 0, 0, 0], ["Sn", "6g", 0.6123, 0, 0.25]], "relaxed_in": "r²SCAN", "starting_structure": "a calculated one from the Materials Project"}, "values": {"sites": null}, "ground_state": {"method": "r²SCAN", "program": "dft", "energy_above_hull_meV_per_atom": 0, "magnetic_order": "none"}, "notes_on_the_results": {"notes": ["The gradients are for atoms at rest. Vzz is the tensor's principal value of largest size, in 10²¹ V/m², and η its asymmetry. C_Q is the size of eQVzz/h, for ⁶³Cu, which has spin 3/2 and Q = −220 mb (Stone, IAEA, INDC(NDS)-0833, 2021). A site's number counts its element's sites in the structure's order. None is given as a value, since a gradient at Cu didn't settle.", "The gradient at Cu didn't settle, since its Vzz of about +0.61 changes by 0.21 on a coarser mesh of k-points.", "Vzz at other sites: Hf1 −5.31, Hf2 −2.77, Sn +7.78.", "At another element's site that isn't called unsure, a coarser mesh of k-points may change the gradient by up to a quarter, or by 0.04 × 10²¹ V/m² where it is small."]}, "run_times": {"this_property": ["r²SCAN single point with electric field gradients, 2 runs (18 atoms): 25 s (324 k-points) and 38 s (704 k-points) on 16 vCPUs (Intel Xeon)."]}}